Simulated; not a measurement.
{"formula": "Zr2Zn", "space_group": "I4/mmm", "property": "shifts of the vibrations at Γ with pressure", "method": {"name": "harmonic modes at Γ, from force constants by perturbation theory in r²SCAN, in cells with 2% less and more volume, with the shape and atoms relaxed", "program": "The DFT code, with our own scripts for the modes and their slopes", "known_error": "In our only test on a metal, Sb, the slope was nearly twice the measured one, while in 14 insulators without moments, half of 62 measured slopes, all under 10 cm⁻¹ per GPa, were met within 0.4."}, "notes": ["A Grüneisen parameter is −d ln ν/d ln V, and a slope is that times the frequency over the bulk modulus, both at zero pressure and 0 K.", "In our tests, two codes' Grüneisen parameters differed by up to 0.15 for lines above 170 cm⁻¹, and mostly by up to 0.4 for those from 90 to 150, and none under 90 was compared. For a line near 90 cm⁻¹ that pressure softens fast, they were −5.9 and −4.4.", "In our tests on 20 non-magnetic metals in r²SCAN, 1.5 times the k-points along each axis changed the highest line's Grüneisen parameter by 3% or less in 18, and by 10 and 14% in the other two.", "The k-points can move a metal's low modes far: in our tests a denser mesh raised one by half in one metal, and made a large imaginary one real in another."], "caution": "Some of these results are doubtful; see the notes after them.", "structure": {"cell": {"a": 3.289, "c": 11.32}, "sites": [["Zr", "4e", 0, 0, 0.3439], ["Zn", "2a", 0, 0, 0]], "relaxed_in": "r²SCAN", "starting_structure": "a calculated one from the Materials Project"}, "values": {"highest_mode_slope_cm-1_per_GPa": 2.6, "highest_mode_gruneisen_parameter": 1.31, "least_gruneisen_parameter_of_modes_from_50_cm-1": 0.8, "modes": [{"frequency_cm-1": 151, "symmetry": "Eg", "allowed_in": "Raman", "gruneisen_parameter": 0.8, "slope_cm-1_per_GPa": 1.2, "kinetic_energy_and_motion": "Zr 100%"}, {"frequency_cm-1": 160, "symmetry": "Eu", "allowed_in": "infrared", "gruneisen_parameter": 1.8, "slope_cm-1_per_GPa": 2.8, "kinetic_energy_and_motion": "Zn 74%, Zr 26%"}, {"frequency_cm-1": 165, "symmetry": "A2u", "allowed_in": "infrared", "gruneisen_parameter": 1.7, "slope_cm-1_per_GPa": 2.8, "kinetic_energy_and_motion": "Zn 74%, Zr 26%"}, {"frequency_cm-1": 203, "symmetry": "A1g", "allowed_in": "Raman", "gruneisen_parameter": 1.31, "slope_cm-1_per_GPa": 2.6, "kinetic_energy_and_motion": "Zr 100%"}], "bulk_modulus_GPa": 103, "percent_change_of_axes_for_1_percent_of_volume": {"a": 0.31, "c": 0.38}}, "ground_state": {"method": "r²SCAN", "program": "dft", "energy_above_hull_meV_per_atom": 18, "magnetic_order": "none"}, "notes_on_the_results": {"notes": ["If it's really a metal, free electrons largely hide the infrared lines.", "A separate calculation of its harmonic spectrum, by frozen waves, found no imaginary mode at its own wavevectors."]}, "run_times": {"this_property": ["r²SCAN relaxation in a fixed cell, 5 runs (3 atoms, 3,200 k-points): from 6 s (2 steps) to 9 s (1 step) on 16 vCPUs (AMD EPYC), summing to 37 s.", "r²SCAN DFPT Γ-point phonons with their ground state, 3 runs (3 atoms, 3,200 k-points): 1.7 to 5.0 min each on 16 vCPUs (AMD EPYC), summing to 10 min.", "Together these used 3.0 vCPU-hours."]}}